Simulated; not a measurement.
{"formula": "C14H32B2CoO18", "space_group": "P-1", "property": "band gap", "method": {"name": "HSE06, without phonons or spin–orbit coupling", "program": "dft", "known_error": "In our tests on 44 magnetic insulators of 3d metals, HSE06 missed the measured gap, mostly an edge of absorption, by 0.7 eV on average, and was usually too wide."}, "notes": ["Excitations within a partly filled d shell can absorb light far below this gap.", "Coordinates of k are in the reciprocal axes of the conventional cell.", "The remaining notes are on the crystal's structure and ground state.", "r²SCAN+rVV10 can choose the wrong magnetic order, or give one to a crystal that really has none."], "caution": "The crystal's structure or ground state is in some doubt; see the notes after the results.", "structure": {"cell": {"a": 6.534, "b": 9.46, "c": 9.751, "alpha": 98.16, "beta": 91.77, "gamma": 107.56}, "sites": [["Co", "1a", 0, 0, 0], ["H", "2i", 0.0055, 0.8949, 0.3692], ["H", "2i", 0.0726, 0.2827, 0.9595], ["H", "2i", 0.1767, 0.7936, 0.0546], ["H", "2i", 0.1851, 0.0583, 0.261], ["H", "2i", 0.1842, 0.2205, 0.237], ["H", "2i", 0.1888, 0.3243, 0.5176], ["H", "2i", 0.2047, 0.3285, 0.7718], ["H", "2i", 0.2101, 0.8397, 0.3581], ["H", "2i", 0.2338, 0.4389, 0.184], ["H", "2i", 0.2394, 0.0226, 0.5483], ["H", "2i", 0.2763, 0.0468, 0.8105], ["H", "2i", 0.3419, 0.6846, 0.2157], ["H", "2i", 0.3966, 0.1696, 0.6369], ["H", "2i", 0.3625, 0.8049, 0.5834], ["H", "2i", 0.372, 0.8085, 0.8357], ["H", "2i", 0.4087, 0.1349, 0.948], ["B", "2i", 0.2752, 0.5592, 0.3701], ["C", "2i", 0.2288, 0.4305, 0.5875], ["C", "2i", 0.2363, 0.4323, 0.7298], ["C", "2i", 0.2753, 0.564, 0.5312], ["C", "2i", 0.2893, 0.5686, 0.8205], ["C", "2i", 0.3016, 0.5701, 0.9733], ["C", "2i", 0.3262, 0.6993, 0.6235], ["C", "2i", 0.3326, 0.7024, 0.7663], ["O", "2i", 0.0407, 0.8153, 0.0668], ["O", "2i", 0.1674, 0.1189, 0.1909], ["O", "2i", 0.1629, 0.9279, 0.3852], ["O", "2i", 0.222, 0.4257, 0.2836], ["O", "2i", 0.2452, 0.4474, 0.0196], ["O", "2i", 0.2624, 0.0889, 0.639], ["O", "2i", 0.2939, 0.0427, 0.91], ["O", "2i", 0.3342, 0.6943, 0.3193], ["O", "2i", 0.3679, 0.6963, 0.0535]], "relaxed_in": "r²SCAN+rVV10", "starting_structure": "a measured one from the Crystallography Open Database"}, "values": {"band_gap_eV": 3.93, "gap_type": "direct", "valence_top_at": "Γ", "conduction_bottom_at": "Γ", "least_direct_gap_eV": 3.93}, "ground_state": {"method": "r²SCAN+rVV10", "program": "dft", "energy_above_hull_meV_per_atom": 101, "band_gap_eV": 1.87, "magnetic_order": "ferromagnetic", "kind_of_order_is_decided_in_this_method": false}, "notes_on_the_results": {"notes": ["Both edges belong to the minority spin.", "The valence bands are as high at the zone-boundary point k = (0.5, 0, −0.5), to within 0.01 eV.", "The remaining notes are on the crystal's structure and ground state.", "The magnetic order is undecided, since the lowest states are too close to rank with confidence."]}, "run_times": {"this_property": ["HSE06 single point with band energies (67 atoms, 18 k-points, bands at 7 k-points, spin-polarised): 96 s on 32 vCPUs (Intel Xeon)."]}}